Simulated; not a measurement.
{"formula": "Ni7GaAs2", "space_group": "I4/mmm", "property": "electric field gradients and quadrupole couplings", "method": {"name": "r²SCAN", "program": "our DFT code", "known_error": "In our tests on 74 crystals, 83 quadrupole couplings of various elements lay typically 10% from the measured ones, and within 25% four times in five, though small ones can be far off."}, "notes": ["The gradients are for atoms at rest. Vzz is the tensor's principal value of largest size. A coupling is the size of eQVzz/h, for the isotope's tabulated quadrupole moment Q (Stone, IAEA, INDC(NDS)-0833, 2021). A site's number counts its element's sites in the structure's order."], "caution": "Some of these results are doubtful; see the notes after them.", "values": {"sites": {"Ni1": {"Vzz_1e21_V_per_m2": -1.9, "asymmetry": 0.0, "isotope": "61Ni", "quadrupole_coupling_size_MHz": 7.42, "highest_NQR_line_MHz": 3.71}, "Ni2": {"Vzz_1e21_V_per_m2": 0.87, "asymmetry": 0.0, "isotope": "61Ni", "quadrupole_coupling_size_MHz": 3.42, "highest_NQR_line_MHz": 1.71}, "Ni3": {"Vzz_1e21_V_per_m2": 1.52, "asymmetry": 0.62, "isotope": "61Ni", "quadrupole_coupling_size_MHz": 5.97, "highest_NQR_line_MHz": 3.17}, "Ga": {"Vzz_1e21_V_per_m2": -1.87, "asymmetry": 0.0, "isotope": "69Ga", "quadrupole_coupling_size_MHz": 7.72, "highest_NQR_line_MHz": 3.86}, "As": {"Vzz_1e21_V_per_m2": -0.6, "asymmetry": 0.0, "Vzz_axis": "along c", "isotope": "75As", "quadrupole_coupling_size_MHz": 4.55, "highest_NQR_line_MHz": 2.27}}}, "structure": {"cell": {"a": 3.63, "c": 18.693}, "sites": [["Ni", "2a", 0, 0, 0], ["Ni", "4d", 0, 0.5, 0.25], ["Ni", "8g", 0, 0.5, 0.0919], ["Ga", "2b", 0, 0, 0.5], ["As", "4e", 0, 0, 0.1696]], "relaxed_in": "r²SCAN", "starting_structure": "a calculated one from the Alexandria database"}, "ground_state": {"method": "r²SCAN", "program": "our DFT code", "energy_above_hull_meV_per_atom": 23, "magnetic_order": "none"}, "notes_on_the_results": {"notes": ["By Löwdin's projections, As's p orbital along the axis of Vzz holds 1.32 electrons, and the two across it 1.30 each on average. These counts move charge from anions to cations, so they compare only between sites with like neighbours, and to about 0.03 electron. In our tests an imbalance of under 0.2 electron followed the gradient poorly.", "The gradient at Ni1, Ni2 and Ni3 is less sure than the known error says. In our repeats of gradients over 0.3 × 10²¹ V/m² that passed our other checks, our DFT code's and VASP's sizes differed by over a quarter at 17 of 48 sites of Ni and 12 of 44 of Ir, against 4% of all others.", "At Ni1, Ni2, Ni3 and Ga, a coarser mesh of k-points may change the gradient by up to a quarter, or by 0.04 × 10²¹ V/m² where it is small."]}, "run_times": {"this_property": ["Our DFT code, r²SCAN single point with electric field gradients (10 atoms, 3,456 k-points): 29 s on 16 vCPUs (AMD EPYC).", "Our DFT code, r²SCAN single point with electric field gradients (10 atoms, 1,600 k-points): 41 s on 4 vCPUs (AMD EPYC).", "Our DFT code, r²SCAN single point (10 atoms, 800 k-points): 36 s on 4 vCPUs (AMD EPYC).", "Together these used 13 vCPU-minutes."]}}